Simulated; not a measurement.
{"formula": "TaNi2Te3", "space_group": "P2_1/m", "property": "surface energy and work function", "of": {"face": "(1 0 -1)", "termination": "2 Te, with Te at 0.26 Å beneath it as cut"}, "method": {"name": "r²SCAN+rVV10 on a slab", "program": "dft", "known_error": "In our r²SCAN tests, work functions were 0.2 eV too low on average and up to 0.7 (37 faces of 16 crystals), and five elements' mean surface energies within 21% of measurement; compounds' are untested."}, "notes": ["The surface stress is rough: in our test on one face of a metal, it went from 0.8 to 1.9 N/m with the mesh and the thickness.", "Layers, chains or molecules can stay where the learned potential left them, with forces under the limit, so the outer atoms' moves are unsure.", "The cut breaks no bond between nearest neighbours.", "The slab is bare and stoichiometric. A learned potential (PET-OMat) chose its cut and starting positions, from which r²SCAN+rVV10 relaxed it. A reconstruction may have been missed, and no other thickness was tried.", "The values leave out spin–orbit coupling."], "values": {"surface_energy_J_per_m2": 0.19, "cleavage_energy_meV_per_A2": 24.0, "work_function_eV": 4.68, "tensile_surface_stress_averaged_over_directions_N_per_m": 0.2, "outer_atoms_move_out_from_slab_middle_A": {"Te": 0.01}}, "structure": {"cell": {"a": 7.618, "b": 3.699, "c": 10.232, "beta": 108.59}, "sites": [["Ni", "2e", 0.0393, 0.25, 0.4325], ["Ni", "2e", 0.5965, 0.25, 0.0918], ["Ta", "2e", 0.2092, 0.25, 0.6995], ["Te", "2e", 0.5779, 0.25, 0.8385], ["Te", "2e", 0.7222, 0.25, 0.4964], ["Te", "2e", 0.948, 0.25, 0.1682]], "relaxed_in": "r²SCAN+rVV10", "starting_structure": "a calculated one from the Materials Project", "slab": {"atoms": 24, "thickness_A": 13.9, "surface_cell": {"a": 3.7, "b": 10.63, "gamma": 90.0}}}, "ground_state": {"method": "r²SCAN+rVV10", "program": "dft", "energy_above_hull_meV_per_atom": 2, "magnetic_order": "none"}, "run_times": {"this_property": ["The learned potential PET-OMat, first guess at the structure, which DFT may not use (12 atoms): 8 s on 4 vCPUs (Intel Xeon).", "The learned potential PET-OMat, screening and relaxations of candidate slabs, 2 runs (at most 112 atoms): 1.8 min (1 face) and 3.4 min (15 faces) on 16 vCPUs.", "r²SCAN+rVV10 relaxation in a fixed cell (24 atoms, 40 k-points, cell with vacuum, 4 steps): 67 s on 16 vCPUs (Intel Xeon).", "r²SCAN+rVV10 single point (24 atoms, 90 k-points, cell with vacuum): 4 s on one H100 GPU.", "r²SCAN+rVV10 single point (12 atoms, 900 k-points): 22 s on 16 vCPUs (AMD EPYC).", "r²SCAN+rVV10 relaxation in a fixed cell (36 atoms, 20 k-points, cell with vacuum, 6 steps): 68 s on 16 vCPUs (AMD EPYC).", "r²SCAN+rVV10 single point, 2 runs: 36 s (12 atoms, 810 k-points) and 78 s (36 atoms, 45 k-points, cell with vacuum) on 16 vCPUs (AMD EPYC).", "Together these used 2.6 vCPU-hours and 4 s of an H100.", "These runs were for 2 cuts of its faces together."]}}